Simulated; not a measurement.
{"formula": "Cd2Sb3I", "space_group": "C2/c", "property": "Mössbauer parameters", "of": {"nucleus": "121Sb"}, "method": {"name": "r²SCAN+rVV10", "program": "dft", "known_error": "In our tests its isomer shifts missed 16 measured ones by 0.5 mm/s on average, and its quadrupole couplings missed 83 measured ones of various elements, three of them Sb's, by 10% in the median."}, "notes": ["The parameters are for atoms at rest. Velocities are for the γ ray of 37.13 keV. The coupling is eQVzz, for the ground level's tabulated quadrupole moment Q of −543 mb (Stone, IAEA, INDC(NDS)-0833, 2021). A site's number counts its element's sites in the structure's order.", "The isomer shift is against InSb, from the density at the nucleus by a straight line that is fitted to the measured shifts of 16 sites. In our tests that line put InSb itself at +0.47 mm/s, and not at zero. How well it ranks similar crystals hasn't been tested.", "Spin–orbit coupling is left out, which can move the gradients at and beside Sb and I. In our tests it moved some heavy elements' by next to nothing, and Bi's in Bi₂Se₃ by over half.", "The remaining notes are on the crystal's structure and ground state.", "Without spin–orbit coupling, a narrow gap in r²SCAN+rVV10 of a compound of Sb, Te, Hg or Tl can be too wide as well as too narrow."], "structure": {"cell": {"a": 8.874, "b": 10.346, "c": 8.781, "beta": 101.32}, "sites": [["Cd", "8f", 0.2353, 0.1461, 0.296], ["Sb", "4e", 0, 0.7745, 0.25], ["Sb", "8f", 0.1422, 0.0484, 0.9786], ["I", "4e", 0, 0.3536, 0.25]], "relaxed_in": "r²SCAN+rVV10", "starting_structure": "a calculated one, made by putting other elements into a structure from the Materials Project or the Crystallography Open Database and relaxing it with the learned potential PET-OMat"}, "values": {"sites": {"Sb1": {"isomer_shift_mm_per_s": -0.34, "quadrupole_coupling_mm_per_s": 11.63, "Vzz_1e21_V_per_m2": -26.5, "asymmetry": 0.67, "Vzz_axis": "at 31° to its shortest bond (to Cd)"}, "Sb2": {"isomer_shift_mm_per_s": -0.84, "quadrupole_coupling_mm_per_s": 11.45, "Vzz_1e21_V_per_m2": -26.1, "asymmetry": 0.46, "Vzz_axis": "at 24° to its shortest bond (to Cd)"}}, "mean_isomer_shift_mm_per_s": -0.67}, "ground_state": {"method": "r²SCAN+rVV10", "program": "dft", "energy_above_hull_meV_per_atom": 0, "magnetic_order": "none"}, "notes_on_the_results": {"notes": ["By Löwdin's projections, Sb1's valence shell holds 1.74 s and 3.66 p electrons, of which the p orbital along the axis of Vzz holds 1.53 electrons, and the two across it 1.06 each on average; Sb2's valence shell holds 1.77 s and 3.63 p electrons, of which the p orbital along the axis of Vzz holds 1.53 electrons, and the two across it 1.05 each on average. These counts move charge from anions to cations, so they compare only between sites with like neighbours, and to about 0.03 electron. In our tests such counts followed large changes of a gradient, but not always those of about 10%. In a few test crystals an s electron was worth about −19 mm/s of shift, and a p electron +1."]}, "run_times": {"this_property": ["r²SCAN+rVV10 single point with electric field gradients (12 atoms, 120 k-points): 19 s on 16 vCPUs (Intel Xeon).", "r²SCAN+rVV10 single point (12 atoms, 120 k-points): 20 s on 16 vCPUs (Intel Xeon).", "Together these used 10 vCPU-minutes."]}}